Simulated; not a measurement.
{"formula": "Sr2ZnSb2", "space_group": "Cmc2_1", "property": "spontaneous polarisation and its reversal", "method": {"name": "r²SCAN+rVV10, with a search for a non-polar structure from which the Berry phase could be followed, at 0 K", "program": "The DFT code, with our own scripts for that search", "known_error": "In our tests on eight crystals a second program repeated the reference's energy within about 4 meV per atom, but those references all had sound paths to their crystals, and lay less than 200 meV per atom above them."}, "notes": ["The reference was relaxed with its symmetry held, and is given with its own axes, origin and order of sites.", "Of five far references that were found, DFT was given only the two that a learned potential, PET-OMat, chose after relaxing each itself. No value here is the potential's.", "References were sought only in the crystal's primitive cell. An antipolar order that needs a larger cell wasn't tried, and could lie far lower, even below the crystal.", "Spin–orbit coupling, which the path leaves out, may narrow the gap along it, and if it closes the gap the polarisation doesn't hold.", "The remaining notes are on the crystal's structure and ground state.", "Without spin–orbit coupling, a narrow gap in r²SCAN+rVV10 of a compound of Sb, Te, Hg or Tl can be too wide as well as too narrow.", "With spin–orbit coupling a gap in r²SCAN+rVV10 is usually too narrow, so it needn't be nearer the real one than the gap without."], "caution": "Some of these results are doubtful; see the notes after them.", "values": {"spontaneous_polarisation_μC_per_cm2": null, "switching_barrier_upper_bound_meV_per_atom": null, "polar_well_depth_upper_bound_meV_per_atom": 46.3, "ideal_switching_field_upper_bound_MV_per_cm": null, "reference_energy_above_the_crystal_meV_per_atom": 46.3, "reference_structure": {"space_group": "Cmcm", "cell": {"a": 4.681, "b": 17.521, "c": 7.802}, "sites": [["Sr", "4a", 0, 0, 0], ["Sr", "4c", 0, 0.2025, 0.25], ["Zn", "4c", 0, 0.4128, 0.25], ["Sb", "4c", 0, 0.5676, 0.25], ["Sb", "4c", 0, 0.8359, 0.25]]}}, "structure": {"cell": {"a": 4.641, "b": 17.442, "c": 7.847}, "sites": [["Sr", "4a", 0, 0.0257, 0], ["Sr", "4a", 0, 0.2072, 0.3169], ["Zn", "4a", 0, 0.4117, 0.1493], ["Sb", "4a", 0, 0.1641, 0.7284], ["Sb", "4a", 0, 0.4339, 0.7873]], "relaxed_in": "r²SCAN+rVV10", "starting_structure": "a calculated one from the Open Quantum Materials Database"}, "ground_state": {"method": "r²SCAN+rVV10", "program": "dft", "energy_above_hull_meV_per_atom": 23, "magnetic_order": "none"}, "notes_on_the_results": {"notes": ["No firm polarisation or barrier is given. The reference is a non-polar structure halfway to the reversed crystal, but it has no gap, or one under 0.15 eV, in r²SCAN+rVV10 (whose gaps are usually too narrow). Followed across the little gap that is left, its path gives a polarisation of 10.0 μC/cm² along −c and a barrier of 46.4 meV per atom, which are too unsure to be given as values. Each atom is taken straight to a nearby place of its kind in the reversed copy, so routes on which a group turns far, and most on which layers slide, aren't tried.", "The search went on to far references, which take a large shear, or a shift of over 1.2 Å for some atom or 0.56 Å as a root mean square. Their paths' values are printed only for comparison, since a real crystal may well not switch by so long a route.", "A far one, in space group P2_1/c, lies 160 meV per atom above the crystal. Its unrelaxed path's barrier is 184 meV per atom, and it carries 10.0 μC/cm².", "A far one, in space group P-1, lies 251 meV per atom above the crystal. It gives no polarisation, since it has no gap, or one under 0.15 eV, in r²SCAN+rVV10 (whose gaps are usually too narrow).", "The remaining notes are on the crystal's structure and ground state.", "The crystal lies 23 meV per atom above another structure of this formula, one built by analogy with a form of Ba₂ZnSb₂, in space group Ibam."]}, "run_times": {"this_property": ["r²SCAN+rVV10 relaxation, 7 runs (10 atoms): from 6 s (60 k-points, 3 steps) to 63 s (270 k-points, 5 steps) on 16 vCPUs (Intel Xeon), summing to 3.1 min.", "r²SCAN+rVV10 single point (10 atoms, 144 k-points): 33 s on 4 vCPUs (Intel Xeon).", "r²SCAN+rVV10 single point with band energies, 2 runs (10 atoms): 15 s (36 k-points, bands at 76 k-points) and 16 s (80 k-points, bands at 102 k-points) on 16 vCPUs (Intel Xeon).", "r²SCAN+rVV10 single point with band energies, 2 runs (10 atoms): 22 s (36 k-points, bands at 16 k-points) and 36 s (80 k-points, bands at 23 k-points) on 4 vCPUs (Intel Xeon).", "r²SCAN+rVV10 single point with Berry-phase polarisation, 7 runs (10 atoms, 196 k-points): 41 to 52 s each on 4 vCPUs (Intel Xeon), summing to 5.7 min.", "r²SCAN+rVV10 single point with Berry-phase polarisation, 10 runs (10 atoms, 196 k-points): 13 to 38 s each on 16 vCPUs, summing to 3.9 min.", "The learned potential PET-OMat, screening of polarisation-switching paths (10 atoms, 5 paths): 14 s on 4 vCPUs (Intel Xeon).", "Together these used 2.5 vCPU-hours."]}}